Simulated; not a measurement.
{"formula": "K2OsCdH6", "space_group": "P-3m1", "property": "band gap", "method": {"name": "HSE06, without phonons or spin–orbit coupling, but for the values that name the coupling", "program": "dft", "known_error": "In our tests on 13 compounds of Ru, Rh or Os without moments, to which it gave under 2.3 eV, HSE06's gap was always wider than the measured one, by 0.35 eV on average."}, "notes": ["If this gap lies between the filled and the empty d levels of Os, excitations within that shell can absorb light far below it.", "The change that spin–orbit coupling makes to the gap is from HSE06 made self-consistent with it."], "values": {"band_gap_eV": 3.19, "gap_type": "indirect", "valence_top_at": "M", "conduction_bottom_at": "L", "least_direct_gap_eV": 3.51, "least_direct_gap_at": "L", "band_gap_with_spin_orbit_eV": 3.08, "least_direct_gap_with_spin_orbit_eV": 3.35}, "structure": {"cell": {"a": 5.893, "c": 5.222}, "sites": [["K", "2d", "1/3", "2/3", 0.1932], ["Os", "1a", 0, 0, 0], ["Cd", "1b", 0, 0, 0.5], ["H", "6i", 0.1443, 0.8557, 0.8296]], "relaxed_in": "r²SCAN", "starting_structure": "a calculated one from the Alexandria database"}, "ground_state": {"method": "r²SCAN", "program": "dft", "energy_above_hull_meV_per_atom": 6, "band_gap_eV": 2.36, "band_gap_with_spin_orbit_eV": 2.27, "magnetic_order": "none"}, "run_times": {"this_property": ["HSE06 single point with band energies, 2 runs (10 atoms): 9 s (36 k-points, bands at 2 k-points) and 15 s (80 k-points, bands at 4 k-points) on 16 vCPUs.", "HSE06+SOC single point with band energies (10 atoms, 36 k-points, bands at 2 k-points): 43 s on 16 vCPUs (AMD EPYC).", "Together these used 18 vCPU-minutes."]}}